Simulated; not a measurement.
{"formula": "HfPd2", "space_group": "I4/mmm", "property": "Bader charges", "method": {"name": "r²SCAN, with Bader's analysis of the density", "program": "our DFT code", "known_error": "In our tests on over 100 crystals, our DFT code's and VASP's mean charges of an element differed by 0.01 e in the median, and by about 0.3 e at most, in perchlorates, where our DFT code's match a calculation with all the electrons."}, "notes": ["A Bader charge is not an oxidation state: in a salt it's usually smaller, and in an alloy it also counts how the atoms share the space.", "Our own script averages the atoms' charges, and gives any maximum of the density on a bond between two like atoms of a non-metal or metalloid to those atoms.", "Electrons between the atoms, as in an electride, count as an atom's unless the density has a maximum there.", "The values leave out spin–orbit coupling."], "values": {"mean_charges_e": {"Hf": 1.78, "Pd": -0.89}, "mean_basin_volumes_Å3": {"Hf": 12.9, "Pd": 18.8}}, "structure": {"cell": {"a": 3.405, "c": 8.713}, "sites": [["Hf", "2a", 0, 0, 0], ["Pd", "4e", 0, 0, 0.3387]], "relaxed_in": "r²SCAN", "starting_structure": "a calculated one from the Materials Project"}, "ground_state": {"method": "r²SCAN", "program": "our DFT code", "energy_above_hull_meV_per_atom": 9, "magnetic_order": "none"}, "run_times": {"this_property": ["Our DFT code, r²SCAN single point with Bader charges (3 atoms, 4,000 k-points): 16 s on 4 vCPUs (AMD EPYC)."]}}